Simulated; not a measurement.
{"formula": "TiTaB4", "space_group": "Immm", "property": "optical response and colour of a metal", "method": {"name": "r²SCAN", "program": "dft", "known_error": "In our tests on 21 metals, its reflectance near 633 nm missed the measured one by 4 percentage points in the median, but by 19 to 28 in copper, TiN and AuAl₂, and in an earlier test by 38 in VN."}, "notes": ["The spectrum is that of independent particles, without local fields or spin–orbit coupling. The free electrons' damping isn't calculated, but taken as 0.1 eV. The transitions between bands are smeared by 0.1 eV, and their lifetimes, which would smooth peaks and dips, are left out.", "A reflectance is a flat surface's at normal incidence, and the colour is that of its mirror reflection in daylight. They and ε are means over polarisations. The film is free-standing and has that mean ε, and the sunlight is AM1.5G. The sphere is far smaller than the wavelength, and a value for a range is a mean over photon energy.", "The lowest plasmon is taken as the first energy at which ε₁ rises through zero with an ε₂ under 2, or under 5 if that zero is sharp. The strongest peak of energy loss can lie far higher. Over 8 eV ε₁ often grazes zero, so the plasmon can be many eV wide, and another zero could have counted. Its energy hasn't been tested against measurement."], "values": {"unscreened_plasma_energy_of_free_electrons_eV": 7.04, "least_unscreened_plasma_energy_over_polarisations_eV": 6.93, "polarisation_of_plasmon_and_onset": "none, as they are those of the mean ε", "lowest_plasmon_eV": 23.49, "interband_onset_eV": null, "reflectance_percent": {"450 nm": 45, "550 nm": 54, "633 nm": 60, "650 nm": 60}, "permittivity_at_633_nm": {"ε1": -6.7, "ε2": 18}, "interband_ε2": {"0.5 eV": 29, "0.75 eV": 30, "1 eV": 25, "1.25 eV": 20, "1.5 eV": 18, "2 eV": 16, "3 eV": 13, "5 eV": 8.6}, "plasmonic_quality_−ε1/ε2_at_633_nm": 0.38, "colour_CIELAB": {"L*": 79, "a*": 3, "b*": 9, "C*": 10}, "sunlight_absorbed_by_an_opaque_piece_percent": 36, "daylight_through_a_10_nm_film_percent": 30, "width_of_hyperbolic_range_eV": 0.0, "absorption_of_a_small_sphere_in_water_um2_per_um3": {"400 to 700 nm": 18, "700 to 1350 nm": 5.2}, "mean_interband_ε2_from_800_to_2500_nm": 24}, "structure": {"cell": {"a": 3.061, "b": 5.303, "c": 6.515}, "sites": [["Ti", "2a", 0, 0, 0], ["Ta", "2c", 0.5, 0.5, 0], ["B", "8l", 0, 0.3335, 0.2523]], "relaxed_in": "r²SCAN", "starting_structure": "a calculated one from the Alexandria database"}, "ground_state": {"method": "r²SCAN", "program": "dft", "energy_above_hull_meV_per_atom": 4, "magnetic_order": "none"}, "notes_on_the_results": {"notes": ["The free electrons' plasma energy is 7.04 eV (6.9 along a, 7.1 along b and 7.1 along c). The mean ε₁ first rises through zero at 2.57 eV, but with an ε₂ of 12 that is too damped to count as a plasmon. The lowest zero that is sharp, or has little loss, is the plasmon at 23.49 eV.", "The mean ε₂ of the transitions between bands is already over 1 at 0.3 eV, the lowest energy that is looked at, so no onset is given. A clear window, in which it stays under 1 just above the plasmon, is looked for only where the plasmon lies under 5 eV.", "At 633 nm, depending on the polarisation, it reflects 59% along a, 58% along b and 63% along c, a contrast of 6 points by the unrounded values.", "The absorption of a small sphere of it in water has no strong, clear peak between 0.5 and 5 eV, but rises to 47 μm² per μm³ by 5 eV. The sphere's plasmon needs ε₁ near −3.5 and a small ε₂.", "From 5.51 eV to 7.12 eV, ε₁ is negative for one polarisation and positive for another, and that is the widest of several such stretches. But to count as hyperbolic it has to be larger in size than ε₂ in both, and no such range is 0.05 eV wide. Within that stretch it comes nearest at 6.24 eV, where ε is 3.1 + 9.0i along a, 3.3 + 9.6i along b and −1.7 + 8.2i along c."]}, "run_times": {"this_property": ["r²SCAN single point with independent-particle optics (6 atoms, 1,152 k-points, 52 bands, k·p interpolation between the k-points): 43 s on 4 vCPUs (AMD EPYC)."]}}